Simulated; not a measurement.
{"formula": "Pd2PtSn4", "space_group": "R-3m", "property": "relaxed structure and formation energy", "method": {"name": "r²SCAN", "program": "our DFT code", "known_error": "On alloys and other crystals with few anions or none in our tests, it missed measured formation enthalpies by 0.05 eV per atom and volumes by 1.5% on average. Its competing phases and elements may have used any of our builds. Put on one zero, their energies agreed within 0.13 meV per atom in nine of ten, but about one magnetic run in fifty ended in another state."}, "notes": ["A learned potential took the relaxation's first steps, and DFT finished it. No distortion of lower symmetry was looked for, except any that an order of spins or orbitals brings, so the crystal may be unstable against one.", "The values with spin–orbit coupling rest on a further run, with no atom moved. All the others leave it out. In our tests on six compounds, our DFT code and VASP differed by 0.01 eV per atom on average in the coupling's effect on the formation energy.", "The hull is built from a list of measured and predicted phases of these elements, in the same method. Most of those were relaxed by a learned potential and then loosely by DFT, which in a few left the potential's cell as it was.", "In our tests the cohesive energies of 22 transition metals missed by 0.4 eV per atom on average, and a compound carries its elements' errors in proportion.", "The states at the Fermi level are averaged over about 0.1 eV.", "A label such as Sn1 counts that element's sites, in the structure's order.", "The formation energy is relative to fcc Pd (ferromagnetic in r²SCAN, unlike the real metal; the moments lower that metal by about 10 meV per Pd atom), fcc Pt and grey Sn.", "Our list of phases has no other structure of this formula, so none was compared.", "r²SCAN puts grey tin, the reference for Sn, about 0.1 eV per atom too far below white tin, the metal (against the real difference in Mehl et al., arXiv:2010.07168). So a metal's formation energy can be about 0.1 eV too high for each Sn atom, as our fit to measured intermetallics also finds, with a wide scatter. That changes its energy above the hull only where elemental Sn is a competing phase."], "structure": {"cell": {"a": 4.269, "c": 28.186}, "sites": [["Pd", "6c", 0, 0, 0.0977], ["Pt", "3a", 0, 0, 0], ["Sn", "6c", 0, 0, 0.1987], ["Sn", "6c", 0, 0, 0.3785]], "relaxed_in": "r²SCAN", "before_relaxation": {"source": "a calculated one from the Alexandria database", "space_group": "R-3m", "cell": {"a": 4.311, "c": 28.426}, "sites": [["Pd", "6c", 0, 0, 0.0974], ["Pt", "3a", 0, 0, 0], ["Sn", "6c", 0, 0, 0.1989], ["Sn", "6c", 0, 0, 0.3789]]}}, "values": {"formation_energy_eV_per_atom": -0.452, "energy_above_hull_meV_per_atom": 24, "cohesive_energy_eV_per_atom": 4.3, "band_gap_eV": 0.0, "states_at_fermi_level_per_eV_per_atom": 0.32, "unenhanced_sommerfeld_coefficient_mJ_per_K2_per_mol_of_atoms": 0.77, "density_g_per_cm3": 9.88, "volume_Å3_per_atom": 21.19, "magnetic_order": "none", "formation_energy_with_spin_orbit_eV_per_atom": -0.438, "band_gap_with_spin_orbit_eV": 0.0, "states_at_fermi_level_with_spin_orbit_per_eV_per_atom": 0.33, "dimensions_of_bonding": 3, "is_polar": false, "nearest_neighbours_Å": {"Pd–Sn": 2.68, "Pd–Pt": 2.75, "Pt–Sn": 2.77}, "neighbours": {"Pd": "7 Sn (3 at 2.68, 1 at 2.85 and 3 at 2.87 Å) and 1 Pt at 2.75 Å", "Pt": "2 Pd at 2.75 Å and 6 Sn at 2.77 Å", "Sn1": "4 Pd (3 at 2.68 and 1 at 2.85 Å) and 6 Sn (3 at 3.06 and 3 at 3.52 Å)", "Sn2": "3 Pt at 2.77 Å, 3 Pd at 2.87 Å and 6 Sn (3 at 3.52 and 3 at 3.55 Å)"}, "lowest_mixture_of_other_formulas": [{"formula": "PdSn", "space_group": "Pnma", "share_of_atoms": 0.571, "formation_energy_eV_per_atom": -0.503, "structure_is_from": "the Materials Project"}, {"formula": "PtSn2", "space_group": "Fm-3m", "share_of_atoms": 0.429, "formation_energy_eV_per_atom": -0.438, "structure_is_from": "the Materials Project"}], "energy_above_that_mixture_meV_per_atom": 24}, "notes_on_the_results": {"notes": ["The relaxed crystal is itself among the listed phases, one from Alexandria.", "No lower state came from starting with parallel spins."]}, "run_times": {"relaxation_and_ground_state": ["The learned potential PET-MAD, first guess at the structure, which DFT may not use (7 atoms): 12 s on 4 vCPUs (Intel Xeon).", "Our DFT code, r²SCAN single point, 5 runs (7 atoms): from 8 s (256 k-points, light settings) to 15 s (722 k-points) on 4 vCPUs (AMD EPYC), summing to 56 s.", "Our DFT code, r²SCAN relaxation (7 atoms, 338 k-points, 5 steps): 9 s on 16 vCPUs (AMD EPYC).", "Our DFT code, r²SCAN single point with band energies (7 atoms, 392 k-points, bands at 156 k-points): 25 s on 4 vCPUs (AMD EPYC).", "Our DFT code, r²SCAN single point with density of states (7 atoms, 121 k-points, 968-point k-mesh for the density of states): 14 s on 4 vCPUs (AMD EPYC).", "Our DFT code, r²SCAN+SOC single point with density of states (7 atoms, 121 k-points, 968-point k-mesh for the density of states): 16 s on 16 vCPUs (AMD EPYC).", "Together these used 14 vCPU-minutes."]}}